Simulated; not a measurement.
{"formula": "LiCoAsO4", "space_group": "Pnma", "property": "band gap", "method": {"name": "HSE06, without phonons or spin–orbit coupling", "program": "dft", "known_error": "In our tests on 44 magnetic insulators of 3d metals, HSE06 missed the measured gap, mostly an edge of absorption, by 0.7 eV on average, and was usually too wide."}, "notes": ["Excitations within a partly filled d shell can absorb light far below this gap.", "The remaining notes are on the crystal's structure and ground state.", "r²SCAN+U can choose the wrong magnetic order, or give one to a crystal that really has none."], "values": {"band_gap_eV": 3.94, "gap_type": "direct", "valence_top_at": "Γ", "conduction_bottom_at": "Γ", "least_direct_gap_eV": 3.94, "sizes_of_the_largest_moments_within_atomic_spheres_μB": {"Co": 2.63}}, "structure": {"cell": {"a": 10.439, "b": 5.99, "c": 4.89}, "sites": [["Li", "4a", 0, 0, 0], ["Co", "4c", 0.2224, 0.25, 0.4888], ["As", "4c", 0.4053, 0.25, 0.932], ["O", "4c", 0.0534, 0.25, 0.71], ["O", "4c", 0.4044, 0.25, 0.2741], ["O", "8d", 0.1701, 0.5312, 0.2752]], "relaxed_in": "r²SCAN+U (U = 2.3 eV on Co)", "starting_structure": "a calculated one from the Materials Project"}, "ground_state": {"method": "r²SCAN+U", "program": "dft", "energy_above_hull_meV_per_atom": 6, "band_gap_eV": 2.99, "magnetic_order": "antiferromagnetic"}, "run_times": {"this_property": ["HSE06 single point with band energies (28 atoms, 30 k-points, bands at 6 k-points, spin-polarised): 3.1 min on 16 vCPUs (AMD EPYC)."]}}